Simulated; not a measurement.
{"formula": "V2Co3Ga2", "space_group": "R-3m", "property": "relaxed structure and formation energy", "method": {"name": "r²SCAN", "program": "dft", "known_error": "On magnetic metals in our tests, it missed measured formation enthalpies by 0.08 eV per atom and volumes by 2% on average. Its competing phases and elements may have used any of our builds. Put on one zero, their energies agreed within 0.13 meV per atom in nine of ten, but about one magnetic run in fifty ended in another state."}, "notes": ["A learned potential took the relaxation's first steps, and DFT finished it. No distortion of lower symmetry was looked for, except any that an order of spins or orbitals brings, so the crystal may be unstable against one.", "The hull is built from a list of measured and predicted phases of these elements, in the same method. Most of those were relaxed by a learned potential and then loosely by DFT, which in a few left the potential's cell as it was.", "In our tests the cohesive energies of 22 transition metals missed by 0.4 eV per atom on average, and a compound carries its elements' errors in proportion.", "The states at the Fermi level are averaged over about 0.1 eV.", "A label such as Co1 counts that element's sites, in the structure's order.", "The formation energy is relative to bcc V, ferromagnetic fcc Co (lower in r²SCAN than its usual form) and α-Ga.", "Our list of phases has no other structure of this formula, so none was compared.", "r²SCAN puts the magnetic metals Cr, Fe and Co too low in energy beside many of their compounds, so one that has been made can seem unstable, most of all where that element is among its competing phases. In our tests, the formation energies of CoSb, Co₂P, Zr₂Co, HfCo₂, FeGe, FeSi and Cr₃Si lay about 0.1 to 0.2 eV per atom above measured ones, but those of Pt's alloys with Cr or Fe (CrPt₃, FePt, FePt₃ and Fe₃Pt) lay about as far below.", "r²SCAN can give a metal moments that are too large, or that the real one lacks, and can choose the wrong order."], "structure": {"cell": {"a": 4.02, "c": 19.165}, "sites": [["V", "6c", 0, 0, 0.3827], ["Co", "3a", 0, 0, 0], ["Co", "6c", 0, 0, 0.2609], ["Ga", "6c", 0, 0, 0.1302]], "relaxed_in": "r²SCAN", "before_relaxation": {"source": "a calculated one from the Alexandria database", "space_group": "R-3m", "cell": {"a": 4.049, "c": 19.349}, "sites": [["V", "6c", 0, 0, 0.3827], ["Co", "3a", 0, 0, 0], ["Co", "6c", 0, 0, 0.2608], ["Ga", "6c", 0, 0, 0.1298]]}}, "values": {"formation_energy_eV_per_atom": -0.188, "energy_above_hull_meV_per_atom": 128, "cohesive_energy_eV_per_atom": 4.36, "band_gap_eV": 0.0, "states_at_fermi_level_per_eV_per_atom": 0.37, "unenhanced_sommerfeld_coefficient_mJ_per_K2_per_mol_of_atoms": 0.87, "density_g_per_cm3": 7.76, "volume_Å3_per_atom": 12.77, "magnetic_order": "ferrimagnetic", "kind_of_order_is_decided_in_this_method": true, "net_moment_μB_per_formula_unit": 1.7, "dimensions_of_bonding": 3, "is_polar": false, "nearest_neighbours_Å": {"V–Co": 2.33, "Co–Ga": 2.49}, "neighbours": {"V": "7 Co (1 at 2.33, 3 at 2.36 and 3 at 2.51 Å), 3 Ga at 2.79 Å and 3 V at 3.00 Å", "Co1": "2 Ga at 2.49 Å, 6 V at 2.51 Å and 6 Co at 2.70 Å", "Co2": "4 V (1 at 2.33 and 3 at 2.36 Å), 4 Ga (1 at 2.51 and 3 at 2.57 Å) and 3 Co at 2.70 Å", "Ga": "5 Co (1 at 2.49, 1 at 2.51 and 3 at 2.57 Å), 3 Ga at 2.71 Å and 3 V at 2.79 Å"}, "lowest_mixture_of_other_formulas": [{"formula": "Co2VGa", "space_group": "Fm-3m", "share_of_atoms": 0.857, "formation_energy_eV_per_atom": -0.318, "structure_is_from": "the Materials Project"}, {"formula": "VGa", "space_group": "P4/mmm", "share_of_atoms": 0.143, "formation_energy_eV_per_atom": -0.301, "structure_is_by_analogy": true}], "energy_above_that_mixture_meV_per_atom": 128}, "run_times": {"relaxation_and_ground_state": ["The learned potential PET-OMat, first guess at the structure, which DFT may not use (7 atoms): 12 s on 4 vCPUs (AMD EPYC).", "r²SCAN single point (7 atoms, 108 k-points, spin-polarised): 17 s on 4 vCPUs (AMD EPYC).", "r²SCAN relaxation, 2 runs (spin-polarised): 10 s (7 atoms, 500 k-points, 7 steps) and 45 s (14 atoms, 675 k-points, 5 steps) on 16 vCPUs.", "r²SCAN single point, 9 runs (light settings): from 5 s (7 atoms, 392 k-points) to 31 s (14 atoms, 196 k-points, spin-polarised) on 4 vCPUs, summing to 2.2 min.", "r²SCAN single point, 9 runs (spin-polarised): from 7 s (7 atoms, 1,350 k-points) to 44 s (28 atoms, 128 k-points, light settings) on 16 vCPUs, summing to 2.1 min.", "r²SCAN single point with band energies (7 atoms, 1,350 k-points, bands at 264 k-points, spin-polarised): 11 s on 16 vCPUs (AMD EPYC).", "Together these used 63 vCPU-minutes."]}}